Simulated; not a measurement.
{"formula": "K5ThF9", "space_group": "Cmc2_1", "property": "lattice thermal conductivity", "of": {"temperature_K": 600}, "method": {"name": "the phonons' Boltzmann equation with three-phonon, four-phonon and isotope scattering, and wave-like tunnelling between branches, on forces from r²SCAN", "program": "The DFT code, phono3py 4.13 and FourPhonon 1.3, with our own scripts for the force constants", "known_error": "In our tests near 300 K, some in PBEsol, crystals that were too anharmonic for this method or had imaginary modes came out at 0.3 to 4 times the measured value."}, "notes": ["An element's sites are numbered in the order in which the structure lists them.", "Wavevectors q are in the reciprocal axes of the conventional cell.", "The vibrations are calculated without spin–orbit coupling, which can shift them with such heavy atoms.", "The remaining notes are on the crystal's structure and ground state.", "The gap of a halide in r²SCAN is typically 25 to 35% too narrow, by our tests."], "caution": "Some of these results are doubtful; see the notes after them.", "values": {"conductivity_W_per_m_K": null}, "structure": {"cell": {"a": 7.865, "b": 12.745, "c": 10.553}, "sites": [["K", "4a", 0, 0.0779, 0], ["K", "8b", 0.2406, 0.1398, 0.3432], ["K", "8b", 0.2487, 0.3979, 0.1895], ["Th", "4a", 0, 0.338, 0.5421], ["F", "4a", 0, 0.0204, 0.2503], ["F", "4a", 0, 0.1495, 0.5143], ["F", "4a", 0, 0.2503, 0.7439], ["F", "4a", 0, 0.3021, 0.3279], ["F", "4a", 0, 0.4576, 0.7064], ["F", "8b", 0.1833, 0.4713, 0.4739], ["F", "8b", 0.2246, 0.2222, 0.0609]], "relaxed_in": "r²SCAN", "starting_structure": "a measured one from the Crystallography Open Database"}, "ground_state": {"method": "r²SCAN", "program": "dft", "energy_above_hull_meV_per_atom": 3, "magnetic_order": "none"}, "notes_on_the_results": {"notes": ["The conductivity isn't settled, since in displacements as large as thermal motion's at 600 K the cubic forces are 35.2% of the harmonic ones, and we trust force constants of the lattice at rest only up to 30%. The fitted force constants give no imaginary phonon.", "Its phonons' widths are on average 48.8% of their frequencies, counting none as over 100%, where we trust this perturbation theory only up to 8%. Without four-phonon scattering, whose calculated rates are unsure once they are so high, the mean width would be 27.4%. The solution itself came to 0.43 W/(m K), as a mean over directions. That and the figures below may be far off, and count as no values. In our tests, crystals that were too anharmonic mostly came out at 0.4 to 0.9 times their measured conductivities, but CuI at 4 times. The force constants were fitted to the forces in 70 randomly displaced supercells, with Born charges found by perturbation theory with r²SCAN.", "By direction, the solution came to 0.45 W/(m K) along a, 0.45 along b and 0.41 along c.", "The heat capacity is 2.30 MJ/(m³ K). In displacements as large as classical thermal motion's, the cubic forces are 35% of the harmonic ones. The strongest bonds set that figure, which says little of a loosely held atom. Over all the modes, most of which carry little heat, the phonons' widths are on average 48.8% of their frequencies, and would be 27.4% without four-phonon scattering. Four-phonon collisions make 52% of the scattering of those that carry the heat.", "Half of the heat is carried by phonons below 34 cm⁻¹, and nine tenths below 358, in a spectrum that reaches 467 and whose widest gap runs from 422 to 462. Half is carried by free paths of over 0.42 nm, in modes that hold 0.57% of the heat capacity. Half is carried by phonons that are faster than 1.6 km/s, and half by those that live longer than 0.22 ps. These medians follow whichever modes still carry the heat, so more scattering can raise them.", "By frequency, in steps of 50 cm⁻¹ from zero, the shares of the heat are 57, 6, 6, 7, 4, 4, 3 and 9%, with 2% above 400. By branch, counted from the lowest at each wavevector, the first 6 carry 18, 28, 8, 2, 1 and 0%, and the other 84 together 43%.", "These are the 8 modes with the largest shares of the heat on this mesh of 210 wavevectors, each with its number of equivalent wavevectors, its frequency, speed and lifetime, and their joint share: branch 2 at q = (1/7, 0, 0), ×2, 14 cm⁻¹, 2.3 km/s, 4.9 ps, 8.2%; branch 2 at q = (0, 1/3, 0), ×2, 20 cm⁻¹, 2.2 km/s, 2.1 ps, 5.1%; branch 2 at q = (1/7, 1/3, 0), ×4, 24 cm⁻¹, 2.2 km/s, 0.92 ps, 3.6%; branch 3 at q = (0, 0, 1/5), ×2, 19 cm⁻¹, 2.9 km/s, 1.2 ps, 3.4%; branch 1 at q = (0, 1/3, 1/5), ×4, 20 cm⁻¹, 1.9 km/s, 1.2 ps, 3.2%; branch 2 at q = (1/7, 0, 1/5), ×4, 18 cm⁻¹, 2.1 km/s, 1.1 ps, 2.9%; branch 3 at q = (0, 1/3, 0), ×2, 35 cm⁻¹, 3.7 km/s, 0.26 ps, 1.9%; branch 1 at q = (1/7, 0, 0), ×2, 12 cm⁻¹, 2.0 km/s, 1.4 ps, 1.8%. The modes nearest Γ also stand for the longer waves that the mesh misses, so their shares, and those of the lowest frequencies, depend on the mesh. The four-phonon rates are sampled at random, so the lifetime and share of a mode that is scattered mostly that way can be far off.", "It would be 14% higher without four-phonon scattering, the same with one isotope of each element, and the same by relaxation times. Tunnelling between modes gives 92% of it, or 0.40 W/(m K), which is left out of the shares of the heat above. In grains of 100 nm, whose walls scatter every phonon, it is 0.43 W/(m K), or 100% as much. That includes 0.40 W/(m K) of tunnelling, which was calculated again with the walls' scattering added to the modes' widths. Of the heat in those grains, tunnelling aside, half is carried below 35 cm⁻¹ and nine tenths below 359, and the lowest three branches carry 53%. With tunnelling, the conductivity within such a grain is 0.44 W/(m K) along a, 0.45 along b and 0.41 along c. Tunnelling isn't calculated again for the mean values without four-phonon scattering and with one isotope of each element, but is held at 0.40 W/(m K).", "By the fitted force constants, the lowest optical mode at Γ is 43 cm⁻¹, moving the atoms mostly along b, with 48% of its kinetic energy on Th, 33% on F (13% on F6 and 10% on F7) and 18% on K; and the lowest mode of the waves that double the cell, at q = (0, 0, 1/2), is 29 cm⁻¹, moving the atoms mostly along b, with 42% of its kinetic energy on Th, 30% on K (12% on K3 and 10% on K2) and 28% on F. Under 40 cm⁻¹ the fit can be off by tens of cm⁻¹, and can hide a weak instability. A mode can be low because its atoms are heavy, so these shares needn't show which atom is held most loosely.", "At 600 K its phonons are strongly damped. Heat then also shifts their frequencies, which is left out, and can change the value by a third or more.", "A separate calculation of its harmonic spectrum, by frozen waves, found no imaginary mode at its own wavevectors."]}, "run_times": {"this_property": ["Drawing of randomly displaced supercells: 2 s on 4 vCPUs (AMD EPYC).", "r²SCAN single point, 72 runs: from 8 s (90 atoms, 2 k-points) to 44 s (150 atoms, 4 k-points) on 16 vCPUs (AMD EPYC), summing to 21 min.", "r²SCAN single point, 2 runs (90 atoms, 1 k-point): 18 s each on 4 vCPUs (AMD EPYC).", "r²SCAN DFPT permittivity and Born charges with their ground state (30 atoms, 3×3×3 k-mesh, further k-points of its own for the field's response): 24 s on 16 vCPUs (AMD EPYC).", "phono3py and FourPhonon, phonon Boltzmann transport with three-phonon scattering and randomly sampled four-phonon processes, after a fit of force constants to given forces (30 atoms, 210 three-phonon q-points): 9.7 min on 16 vCPUs (AMD EPYC).", "Together these used 8.3 vCPU-hours."]}}